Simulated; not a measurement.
{"formula": "La4SnSe2S", "space_group": "Imma", "property": "electric field gradients and quadrupole couplings", "method": {"name": "r²SCAN+rVV10", "program": "dft", "known_error": "In our tests on 74 crystals, 83 quadrupole couplings of various elements lay typically 10% from the measured ones, and within 25% four times in five, though small ones can be far off."}, "notes": ["The gradients are for atoms at rest. Vzz is the tensor's principal value of largest size. A coupling is the size of eQVzz/h, for the isotope's tabulated quadrupole moment Q (Stone, IAEA, INDC(NDS)-0833, 2021). A site's number counts its element's sites in the structure's order.", "Spin–orbit coupling is left out, which can move the gradients at and beside Sn. In our tests it moved some heavy elements' by next to nothing, and Bi's in Bi₂Se₃ by over half."], "caution": "Some of these results are doubtful; see the notes after them.", "structure": {"cell": {"a": 8.683, "b": 8.765, "c": 12.347}, "sites": [["La", "8h", 0, 0.0084, 0.7476], ["La", "8i", 0.2435, 0.25, 0.5039], ["Sn", "4a", 0, 0, 0], ["Se", "4b", 0, 0, 0.5], ["Se", "4c", 0.25, 0.25, 0.25], ["S", "4d", 0.25, 0.25, 0.75]], "relaxed_in": "r²SCAN+rVV10", "starting_structure": "a calculated one from the Alexandria database"}, "values": {"sites": {"La1": {"Vzz_1e21_V_per_m2": -6.51, "asymmetry": 0.13, "Vzz_axis": "along c (along its bonds to Se and Sn)", "isotope": "139La", "quadrupole_coupling_size_MHz": 32.4, "highest_NQR_line_MHz": 6.93}, "La2": {"Vzz_1e21_V_per_m2": 6.63, "asymmetry": 0.2, "Vzz_axis": "along c (along its bonds to S and Se)", "isotope": "139La", "quadrupole_coupling_size_MHz": 33.0, "highest_NQR_line_MHz": 7.04}, "Sn": {"Vzz_1e21_V_per_m2": -0.77, "asymmetry": 0.05}, "Se1": {"Vzz_1e21_V_per_m2": -2.39, "asymmetry": 0.25}, "Se2": {"Vzz_1e21_V_per_m2": -2.93, "asymmetry": 0.3}, "S": {"Vzz_1e21_V_per_m2": -1.09, "asymmetry": 0.58, "isotope": "33S", "quadrupole_coupling_size_MHz": 1.84, "highest_NQR_line_MHz": 0.969}}}, "ground_state": {"method": "r²SCAN+rVV10", "program": "dft", "energy_above_hull_meV_per_atom": 32, "magnetic_order": "none"}, "notes_on_the_results": {"notes": ["At Sn, Se1, Se2 and S, a coarser mesh of k-points may change the gradient by up to a quarter, or by 0.04 × 10²¹ V/m² where it is small."]}, "run_times": {"this_property": ["r²SCAN+rVV10 single point with electric field gradients, 2 runs (16 atoms): 18 s (192 k-points) and 34 s (432 k-points) on 16 vCPUs (Intel Xeon)."]}}